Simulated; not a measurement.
{"formula": "Sr5Mg4Ga", "space_group": "P4/mmm", "property": "plasma frequency and Fermi velocity", "method": {"name": "r²SCAN", "program": "The DFT code and BoltzTraP2 26.3.1", "known_error": "In our tests on 28 metals, its plasma frequencies missed the measured ones by 13% in the median and were mostly too high, most of all in the magnets Fe and FeSn, at 1.7 and 2.6 times the measured."}, "notes": ["BoltzTraP2 interpolated the bands from 1020 irreducible k-points. The sums over the Fermi surface are at 300 K, without spin–orbit coupling. The plasma frequency is Drude's, unscreened. All electrons are taken to have one mean free path λ, which isn't calculated. Correlations that make electrons heavier are left out."], "values": {"plasma_frequency_eV": 3.83, "rms_fermi_velocity_1e5_m_per_s": 5.04, "resistivity_times_mean_free_path_1e-16_ohm_m2": 18.6, "lowest_plasma_frequency_eV": 3.3, "highest_plasma_frequency_eV": 4.08, "resistivity_times_mean_free_path_along_best_axis_1e-16_ohm_m2": 16.5, "resistivity_times_mean_free_path_along_worst_axis_1e-16_ohm_m2": 25.1}, "structure": {"cell": {"a": 4.067, "c": 21.231}, "sites": [["Sr", "1a", 0, 0, 0], ["Sr", "2g", 0, 0, 0.2066], ["Sr", "2g", 0, 0, 0.4136], ["Mg", "2h", 0.5, 0.5, 0.1029], ["Mg", "2h", 0.5, 0.5, 0.3091], ["Ga", "1d", 0.5, 0.5, 0.5]], "relaxed_in": "r²SCAN", "starting_structure": "a calculated one from the Alexandria database"}, "ground_state": {"method": "r²SCAN", "program": "dft", "energy_above_hull_meV_per_atom": 54, "magnetic_order": "none"}, "notes_on_the_results": {"notes": ["The plasma frequency is 4.08 eV in the ab plane and 3.30 along c, with a root mean square of 3.83. On their own k-mesh, these sums have 0.78 states per eV and atom at the Fermi level.", "The resistivity times λ is 16.5 × 10⁻¹⁶ Ω m² in the ab plane and 25.1 along c, with a harmonic mean of 18.6."]}, "run_times": {"this_property": ["r²SCAN single point with band energies (10 atoms, 128 k-points, bands at 40 k-points): 19 s on 4 vCPUs (AMD EPYC).", "r²SCAN single point with band energies, 8 runs (10 atoms, 128 k-points): from 8 s (bands at 77 k-points) to 38 s (bands at 1,020 k-points) on 16 vCPUs (AMD EPYC), summing to 2.6 min.", "BoltzTraP2, band interpolation and Boltzmann transport, 5 runs (10 atoms, 10 bands): from 4 s (40 irreducible k-points) to 9 s (1,020 irreducible k-points) on 4 vCPUs (AMD EPYC), summing to 29 s.", "Together these used 45 vCPU-minutes."]}}